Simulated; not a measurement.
{"formula": "PdPt2Te6", "space_group": "P-31m", "property": "one free layer's structure and bands, and the energy to peel it off the crystal", "method": {"name": "r²SCAN+rVV10, with HSE06 for the gap that is marked so", "program": "dft", "known_error": "In our tests its exfoliation energies lay within the wide scatter of measurements for three crystals and 35% under the one measurement for a fourth, the gaps of 11 monolayers were on average a fifth narrower than tunnelling spectra give on a substrate (which itself narrows them), and the ionisation energies of three dichalcogenides were within 0.15 eV of the usual values on a substrate, so that with the narrow gaps their affinities came out 0.4 to 0.6 eV too large, while wide-gap BN's ionisation energy was 1.5 eV too small. Those tests were all without HSE06."}, "notes": ["Energies are for each Å² that the layer has in the crystal.", "The layer's other figures leave out spin–orbit coupling.", "The shortest contact between the crystal's layers is Te–Te.", "The layer was relaxed with about 14 Å of vacuum between its images, keeping its symmetry, and wasn't tested for distortions or unstable vibrations. Its cell is converged to about 0.3% by its stress, with any steps made between relaxations in fixed cells.", "The space group and the ground state are the bulk crystal's, as are the sizes of the errors in the later notes, though their warnings about the method hold for the layer too."], "caution": "Some of these results are doubtful; see the notes after them.", "structure": {"free_layer": {"layer_group_in_its_standard_setting": "p-31m", "cell": {"a": 6.857, "b": 6.857, "gamma": 120.0}, "columns": ["element", "x", "y", "height_Å"], "atoms": [["Pd", 0.0, 0.0, 0.0], ["Pt", 0.3333, 0.6667, 0.0], ["Pt", 0.6667, 0.3333, 0.0], ["Te", 0.0, 0.3335, -1.405], ["Te", 0.3335, 0.0, -1.405], ["Te", 0.6665, 0.6665, -1.405], ["Te", 0.0, 0.6665, 1.405], ["Te", 0.3335, 0.3335, 1.405], ["Te", 0.6665, 0.0, 1.405]], "relaxed_in": "r²SCAN+rVV10"}, "bulk_crystal": {"cell": {"a": 7.01, "c": 5.254}, "sites": [["Pd", "1a", 0, 0, 0], ["Pt", "2c", "1/3", "2/3", 0], ["Te", "6k", 0.3359, 0, 0.2595]], "relaxed_in": "r²SCAN+rVV10", "starting_structure": "a calculated one from the Alexandria database"}}, "values": {"exfoliation_energy_meV_per_Å2": 31.3, "exfoliation_energy_meV_per_atom": 148, "layer_band_gap_eV": 0.55, "layer_gap_is_direct": false, "layer_least_direct_gap_eV": 0.7, "layer_valence_top_at": "Γ", "layer_conduction_bottom_at": "a point 0.5 of the way from Γ to M", "layer_band_gap_hse06_eV": 0.79, "layer_band_gap_with_spin_orbit_eV": 0.17, "layer_ionisation_energy_eV": 4.85, "layer_electron_affinity_eV": 4.3, "layer_magnetic_order": "none", "layer_thickness_between_outermost_nuclei_Å": 2.81, "layer_strain_when_freed_percent": -2.2, "layer_spacing_in_the_crystal_Å": 5.25, "shortest_contact_between_layers_Å": 3.42}, "ground_state": {"method": "r²SCAN+rVV10", "program": "dft", "energy_above_hull_meV_per_atom": 0, "magnetic_order": "none"}, "notes_on_the_results": {"notes": ["Where the edges lie is less sure than the gap, since other valleys may come close.", "In HSE06, by the DFT code, at the same positions and without spin–orbit coupling, the layer's gap is 0.79 eV, indirect by 0.19 eV. The crystal's gap in HSE06 is zero.", "In the DFT code's r²SCAN+rVV10, the layer's gap is 0.17 eV with spin–orbit coupling and 0.55 eV without. The gaps alone don't show whether it has inverted the bands."]}, "run_times": {"this_property": ["r²SCAN+rVV10 single point, 7 runs (9 atoms, 832 k-points): 11 to 40 s each on 16 vCPUs (AMD EPYC), summing to 2.8 min.", "r²SCAN+rVV10 single point, 3 runs (9 atoms, cell with vacuum): from 9 s (25 k-points) to 15 s (64 k-points) on 4 vCPUs (Intel Xeon), summing to 37 s.", "r²SCAN+rVV10 relaxation in a fixed cell, 4 runs (9 atoms, 64 k-points, cell with vacuum): from 10 s (4 steps) to 14 s (5 steps) on 16 vCPUs (AMD EPYC), summing to 47 s.", "r²SCAN+rVV10 single point with band energies, 4 runs (9 atoms, 25 k-points, cell with vacuum): from 12 s to 17 s (both of those: bands at 47 k-points) on 16 vCPUs (AMD EPYC), summing to 56 s.", "HSE06 single point with band energies (9 atoms, 32 k-points, bands at 3 k-points, cell with vacuum): 60 s on 32 vCPUs (AMD EPYC).", "HSE06 single point with band energies (9 atoms, 80 k-points, bands at 6 k-points): 39 s on 16 vCPUs (AMD EPYC).", "HSE06 single point (9 atoms, 32 k-points, cell with vacuum): 26 s on 32 vCPUs (AMD EPYC).", "HSE06 single point (9 atoms, 80 k-points): 17 s on 16 vCPUs (AMD EPYC).", "r²SCAN+rVV10+SOC single point with band energies, 2 runs (9 atoms, 32 k-points, cell with vacuum): 14 s (with a search for the band edges over many further k-points) and 22 s (bands at 12 k-points) on 16 vCPUs (AMD EPYC).", "Together these used 2.4 vCPU-hours."]}}